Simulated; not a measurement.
{"formula": "InF3", "space_group": "Pm-3m", "property": "Seebeck coefficient against doping and temperature", "of": {"carriers": "electrons"}, "method": {"name": "Boltzmann equation at a constant relaxation time, on r²SCAN's bands with spin–orbit coupling", "program": "The DFT code and BoltzTraP2 26.3.1", "known_error": "In our only tests with gaps over 1 eV in r²SCAN, on three oxides and TiCoSb, whose gaps reach 2.2 eV, it fell short of all 14 measured coefficients, typically by a third."}, "notes": ["BoltzTraP2 interpolated the bands from 120 k-points that symmetry leaves distinct, and misses further points near the edges by about 1 meV.", "Each mass is that of one parabolic band with as many electrons and the same conductivity or Seebeck coefficient.", "While one sign of carrier conducts, the coefficient depends on how the relaxation time changes with energy, and not on its length. The second set of values has scattering in proportion to the density of states, which in doped crystals missed measurements by more, nearly always falling short, and sometimes had the wrong sign.", "The highest power factor is sought among the dopings of 10¹⁷ to 10²¹ per cm³ that give the coefficient the carriers' own sign, and leave the Fermi level within 0.5 eV of the gap.", "Doping only moves the Fermi level in the static crystal's bands, which is crude at 10²¹ per cm³. Phonon drag and polarons are left out, and whether the crystal can be so doped or so heated isn't calculated.", "The remaining notes are on the crystal's structure and ground state.", "The gap of a halide in r²SCAN is typically 25 to 35% too narrow, by our tests."], "caution": "Some of these results are doubtful; see the notes after them.", "structure": {"cell": {"a": 4.136}, "sites": [["In", "1a", 0, 0, 0], ["F", "3d", 0.5, 0, 0]], "relaxed_in": "r²SCAN", "starting_structure": "a calculated one from the Open Quantum Materials Database"}, "values": {"net_doping_per_cm3": [1e+18, 1e+19, 1e+20, 1e+21], "seebeck_coefficient_microvolt_per_K": {"300 K": [-387, -197, -60, null], "600 K": [-476, -281, -111, null], "900 K": [-529, -333, -151, null]}, "seebeck_coefficient_with_scattering_by_density_of_states_microvolt_per_K": {"300 K": [-338, -157, -39, null], "600 K": [-429, -237, -79, null], "900 K": [-482, -286, -112, null]}, "conductivity_over_relaxation_time_1e18_per_ohm_m_s": {"300 K": [0.064, 0.64, 6.2, null], "600 K": [0.063, 0.63, 6.2, null], "900 K": [0.062, 0.62, 6.1, null]}, "fermi_level_above_the_conduction_band_bottom_eV": {"300 K": [-0.05, 0.02, 0.17, null], "600 K": [-0.16, -0.03, 0.16, null], "900 K": [-0.28, -0.1, 0.14, null]}, "conductivity_mass_in_electron_masses": {"300 K": [0.44, 0.44, 0.45, null], "600 K": [0.45, 0.45, 0.46, null], "900 K": [0.45, 0.45, 0.46, null]}, "seebeck_mass_in_electron_masses": {"300 K": [0.44, 0.44, 0.44, null], "600 K": [0.44, 0.44, 0.44, null], "900 K": [0.44, 0.44, 0.44, null]}, "highest_power_factor_over_relaxation_time_1e10_W_per_m_K2_s": {"300 K": 2.8, "600 K": 7.7, "900 K": 14}, "doping_at_that_power_factor_per_cm3": {"300 K": 3e+19, "600 K": 7e+19, "900 K": 1e+20}, "seebeck_coefficient_at_that_power_factor_microvolt_per_K": {"300 K": -129, "600 K": -130, "900 K": -133}, "gap_of_these_bands_eV": 4.9}, "ground_state": {"method": "r²SCAN", "program": "dft", "energy_above_hull_meV_per_atom": 18, "magnetic_order": "none"}, "notes_on_the_results": {"notes": ["The bands have a gap of 4.90 eV, against a gap of 4.92 eV without spin–orbit coupling.", "Within 0.3 eV of their bottom, the conduction bands have minima at Γ (one valley).", "A null Seebeck coefficient at one doping is where the Fermi level would lie over 0.5 eV beyond the gap, which wasn't calculated.", "The remaining notes are on the crystal's structure and ground state.", "The crystal's relaxation began in space group R-3m with 4 atoms in the primitive cell, and ended within 0.03 Å of the higher symmetry of space group Pm-3m.", "The crystal lies 18 meV per atom above another structure of this formula, a measured one (COD 1535574) in space group R-3c."]}, "run_times": {"this_property": ["r²SCAN+SOC single point with band energies, 3 runs (4 atoms, 128 k-points): from 7 s (bands at 22 k-points) to 17 s (bands at 103 k-points) on 4 vCPUs (Intel Xeon), summing to 34 s.", "BoltzTraP2, band interpolation and Boltzmann transport (4 atoms, 8 bands, 120 irreducible k-points): 8 s on 4 vCPUs (Intel Xeon).", "BoltzTraP2, band interpolation and search for valleys (4 atoms, 8 bands, 120 irreducible k-points): 3 s on 4 vCPUs (Intel Xeon).", "Together these used 3.0 vCPU-minutes."]}}